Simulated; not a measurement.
{"formula": "BaSrSb2As2", "space_group": "Pm", "property": "Mössbauer parameters", "of": {"nucleus": "121Sb"}, "method": {"name": "r²SCAN+rVV10", "program": "dft", "known_error": "In our tests its isomer shifts missed 16 measured ones by 0.5 mm/s on average, and its quadrupole couplings missed 83 measured ones of various elements, three of them Sb's, by 10% in the median."}, "notes": ["The parameters are for atoms at rest. Velocities are for the γ ray of 37.13 keV. The coupling is eQVzz, for the ground level's tabulated quadrupole moment Q of −543 mb (Stone, IAEA, INDC(NDS)-0833, 2021). A site's number counts its element's sites in the structure's order.", "The isomer shift is against InSb, from the density at the nucleus by a straight line that is fitted to the measured shifts of 16 sites. In our tests that line put InSb itself at +0.47 mm/s, and not at zero. How well it ranks similar crystals hasn't been tested.", "Spin–orbit coupling is left out, which can move the gradients at and beside Sb. In our tests it moved some heavy elements' by next to nothing, and Bi's in Bi₂Se₃ by over half."], "structure": {"cell": {"a": 4.551, "b": 4.283, "c": 9.562, "beta": 102.08}, "sites": [["Ba", "1a", 0, 0, 0], ["Sr", "1b", 0.1767, 0.5, 0.4017], ["Sb", "1a", 0.3777, 0, 0.7022], ["Sb", "1b", 0.7928, 0.5, 0.6797], ["As", "1a", 0.624, 0, 0.2853], ["As", "1b", 0.5654, 0.5, 0.1415]], "relaxed_in": "r²SCAN+rVV10", "starting_structure": "a calculated one from the Open Quantum Materials Database"}, "values": {"sites": {"Sb1": {"isomer_shift_mm_per_s": -1.23, "quadrupole_coupling_mm_per_s": 17.74, "Vzz_1e21_V_per_m2": -40.5, "asymmetry": 0.14, "Vzz_axis": "at 88° to its shortest bond (to Sb)"}, "Sb2": {"isomer_shift_mm_per_s": -1.24, "quadrupole_coupling_mm_per_s": 17.18, "Vzz_1e21_V_per_m2": -39.2, "asymmetry": 0.16, "Vzz_axis": "at 87° to its shortest bond (to Sb)"}}, "mean_isomer_shift_mm_per_s": -1.24}, "ground_state": {"method": "r²SCAN+rVV10", "program": "dft", "energy_above_hull_meV_per_atom": 7, "magnetic_order": "none"}, "notes_on_the_results": {"notes": ["By Löwdin's projections, Sb1's valence shell holds 1.65 s and 3.39 p electrons, of which the p orbital along the axis of Vzz holds 1.43 electrons, and the two across it 0.98 each on average; Sb2's valence shell holds 1.65 s and 3.39 p electrons, of which the p orbital along the axis of Vzz holds 1.42 electrons, and the two across it 0.99 each on average. These counts move charge from anions to cations, so they compare only between sites with like neighbours, and to about 0.03 electron. In our tests such counts followed large changes of a gradient, but not always those of about 10%. In a few test crystals an s electron was worth about −19 mm/s of shift, and a p electron +1."]}, "run_times": {"this_property": ["r²SCAN+rVV10 single point with electric field gradients, 2 runs (6 atoms): 26 s (1,092 k-points) and 37 s (2,100 k-points) on 16 vCPUs (AMD EPYC).", "r²SCAN+rVV10 single point (6 atoms, 480 k-points): 22 s on 16 vCPUs (AMD EPYC).", "Together these used 23 vCPU-minutes."]}}